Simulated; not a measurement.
{"formula": "C4N2S2BrCl", "space_group": "Pnma", "property": "band gap", "method": {"name": "HSE06, without phonons or spin–orbit coupling, but for the values that name the coupling", "program": "dft", "known_error": ""}, "notes": ["HSE06's band edges were sought on its k-mesh, at points where the ground state's bands lie at or near their edges, and where its own levels pointed to a narrower gap. So a place that symmetry doesn't fix is usually taken from those bands, and is only rough.", "Coordinates of k are in the reciprocal axes of the conventional cell."], "values": {"band_gap_eV": 2.36, "gap_type": "indirect", "valence_top_at": "Γ", "conduction_bottom_at": "zone-boundary point k = (0.5, 0, 0)", "least_direct_gap_eV": 2.46, "least_direct_gap_at": "near k = (0.23, 0, 0)", "band_gap_with_spin_orbit_eV": 2.36}, "structure": {"cell": {"a": 8.039, "b": 6.639, "c": 13.521}, "sites": [["C", "4c", 0.0085, 0.25, 0.0617], ["C", "4c", 0.1788, 0.25, 0.0799], ["C", "4c", 0.2933, 0.25, 0.9054], ["C", "4c", 0.3058, 0.25, 0.0122], ["N", "4c", 0.3644, 0.25, 0.4461], ["N", "4c", 0.4253, 0.25, 0.8512], ["S", "4c", 0.011, 0.25, 0.448], ["S", "4c", 0.1036, 0.25, 0.5924], ["Br", "4c", 0.2348, 0.25, 0.2163], ["Cl", "4c", 0.1043, 0.25, 0.8468]], "relaxed_in": "r²SCAN+rVV10", "starting_structure": "a measured one from the Crystallography Open Database"}, "ground_state": {"method": "r²SCAN+rVV10", "program": "dft", "energy_above_hull_meV_per_atom": 356, "band_gap_eV": 1.74, "magnetic_order": "none"}, "notes_on_the_results": {"notes": ["Spin–orbit coupling doesn't change the gap in r²SCAN on this structure, and so is taken not to change HSE06's."]}, "run_times": {"this_property": ["HSE06 single point with band energies (40 atoms, 18 k-points, bands at 7 k-points): 51 s on 32 vCPUs (Intel Xeon).", "r²SCAN single point (40 atoms, 18 k-points): 26 s on 4 vCPUs (Intel Xeon).", "r²SCAN single point (40 atoms, 60 k-points): 15 s on 16 vCPUs (Intel Xeon).", "r²SCAN single point with band energies, 2 runs (40 atoms, 18 k-points): 23 s (bands at 38 k-points) and 34 s (bands at 81 k-points) on 16 vCPUs (Intel Xeon).", "r²SCAN+SOC single point with band energies (40 atoms, 18 k-points, with a search for the band edges over many further k-points): 21 s on 16 vCPUs (AMD EPYC).", "Together these used 54 vCPU-minutes.", "Of these, the runs added for a study of the band edges with spin–orbit coupling (methods run: r²SCAN, r²SCAN+SOC) used 27 vCPU-minutes.", "A calculation may also rest on runs that weren't added for it."]}}